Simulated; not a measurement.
{"material": "Fm-3m Cu(111) on Pm-3m TbHg(111)", "family": "joints between two conductors", "design": {"substrate": "TbHg", "film": "Cu", "fit": 1}, "method": "One abrupt interface between two stoichiometric slabs in vacuum, at 0 K, with the film strained to the substrate. Indices are on the axes of each space group's standard setting. Each crystal was relaxed beforehand in r²SCAN+rVV10 in VASP. The learned potential PET-MAD ranked its faces and endings, and with D3 chose the arrangement, and but for magnetic metals and some other magnets set the film's thinning and inner displacements and each slab's far face, which DFT holds as they are. r²SCAN+rVV10 in our DFT code (PAW, 480 eV, dipole correction) relaxed up to 6 Å on each side of the interface, and the same atoms of each slab alone, for up to three pairs of endings. The values are those of the pair with the highest work of separation less the cost of its two cuts, which is the potential's less what the bare slabs gain in DFT.", "check_against_measurements": {"summary": "The works were compared with published values for 30 pairs. The 6 pairs of solid elements, whose values rest on estimated surface energies, were 0.27 J/m² off (root mean square), but the 24 of a metal on a carbide, nitride or boride, mostly measured as liquid drops and then raised by 28% (the median by which the solid metals' calculated surface energies exceed their liquids' measured surface tensions), were 1.3 J/m² too high on average, and their differences hardly beat predicting none (1.15 against 1.26 J/m²). The work functions of 41 faces, nearly all of elements, were 0.31 eV off, and 0.11 eV too low on average. Works between other compounds, and the distance, are unchecked. About a fifth of the library was added after this comparison: most of its magnets, ordered alloys and semimetals, every crystal of over 24 atoms, and those with Pr, Nd or a noble gas.", "properties": {"work of separation": {"bar": "missed, with an error in a change of 1.18 J/m², against a bar of 0.45 and 1.44 for predicting no change", "least_change_taken_as_resolved": "1.45 J/m²"}, "contact potential": {"bar": "missed, with an error in a change of 0.41 eV, against a bar of 0.30 and 0.82 for predicting no change", "least_change_taken_as_resolved": "0.45 eV"}}}, "warnings": ["The 4f electrons of Tb are held in the core, as for a trivalent atom, by pslibrary's PAW files with an added f projector that was set by agreement with VASP.", "Nothing tests how far the two crystals would react in time, or whether this interface could be grown. Other faces, endings or oxygen contents can give very different values."], "caution": "Some of these results are doubtful; see the notes after them.", "substrate": {"formula": "TbHg", "space_group": "Pm-3m", "lattice_lengths_A": [3.695, 3.695, 3.695], "face": "(111)", "cells_in_the_ending": 1, "outer_planes_before_relaxing": "Hg, Tb at 1.1 Å, Hg at 2.1 Å", "on_the_relaxed_bare_face": "each element's outermost atom lies at a depth of 0.0 Å for Hg and 0.9 Å for Tb", "bare_work_function_eV": 3.87}, "film": {"formula": "Cu", "space_group": "Fm-3m", "lattice_lengths_A": [3.569, 3.569, 3.569], "face": "(111)", "cells_in_the_ending": 1, "outer_planes_before_relaxing": "Cu, Cu at 2.1 Å", "note": "The lattice lengths are the unstrained crystal's, and the bare levels the strained film's.", "bare_work_function_eV": 4.95}, "fit": "13 cells of Cu(111) on 3 of TbHg(111), with [3-41] along [1-21], in 70.9 Å² and 114 atoms; the film is strained by −0.5% and −0.5% in the plane and +0.3% along its normal", "values": {"work_of_separation_J_per_m2": 2.42, "shortest_distance_across_A": 2.57, "contact_potential_eV": 1.08}, "standard_errors": {"work_of_separation_J_per_m2": 0.07, "contact_potential_eV": 0.55, "shortest_distance_across_A": 0.02}, "definitions": {"work_of_separation_J_per_m2": "The energy to part the interface into two relaxed slabs, with the film still strained.", "shortest_distance_across_A": "The shortest distance between an atom of the substrate and one of the film.", "contact_potential_eV": "The film's work function less the substrate's, on the bare faces that join.", "standard_errors": "Rough allowances for tied endings, a field in a slab, charge in r²SCAN's bands or a semimetal's gap on the k-mesh. They aren't statistical, and leave out the method's own error."}, "search": ["the learned potential PET-MAD, with D3's dispersion, relaxed 32 placings of 2 pairs of endings, and has a work of separation of 2.47 J/m² for this one", "TbHg ends, before relaxing and in one cell of its face, in Hg, Tb at 1.1 Å, Hg at 2.1 Å", "the potential has no spin, and was given Y in place of Tb"], "other_endings": ["in the same DFT with TbHg ending in Tb, Hg at 1.1 Å, Tb at 2.1 Å, which ranks 0.13 J/m² behind: contact potential +2.17 eV and work of separation 2.28 J/m², with a bare work function of 2.78 eV for TbHg and Cu–Tb nearest across (its joined cell's furthest atom, of Tb, moved 0.60 Å)", "another pair of endings ties with the first, in this ranking or in the potential's alone, so its values could have come first"], "bonding": "shortest distance across 2.57 Å (Cu–Hg, the film's atom first); contacts within 1.17 times their covalent radii and 0.7 Å of both atoms' shortest: Cu–Hg 12.7 per nm² at 2.57–2.89 Å, Cu–Tb 12.7 per nm² at 2.87–3.18 Å", "structure": {"cell_A": [[0.0, 9.05, 0.0], [-7.838, -4.525, 0.0], [0.0, 0.0, 38.4]], "symbols": "Tb Hg Tb Hg Tb Hg Tb Hg Tb Hg Tb Hg Tb Hg Tb Hg Tb Hg Tb Hg Tb Hg Tb Hg Tb Hg Tb Hg Tb Hg Tb Hg Tb Hg Tb Hg Cu Cu Cu Cu Cu Cu Cu Cu Cu Cu Cu Cu Cu Cu Cu Cu Cu Cu Cu Cu Cu Cu Cu Cu Cu Cu Cu Cu Cu Cu Cu Cu Cu Cu Cu Cu Cu Cu Cu Cu Cu Cu Cu Cu Cu Cu Cu Cu Cu Cu Cu Cu Cu Cu Cu Cu Cu Cu Cu Cu Cu Cu Cu Cu Cu Cu Cu Cu Cu Cu Cu Cu Cu Cu Cu Cu Cu Cu", "substrate_atoms": 36, "positions_from_the_learned_potential_A": [[-5.23, -0.01, 7.34], [-5.23, 3.01, 8.02], [-2.62, 1.5, 9.32], [-5.23, -0.0, 10.4], [-5.22, 3.01, 11.53], [-2.61, 1.51, 12.57], [-5.22, 0.0, 13.63], [-5.17, 3.09, 14.78], [-2.64, 1.38, 15.73], [-5.22, 0.0, 16.96], [-4.87, 3.42, 18.31], [-2.81, 1.03, 18.67], [-0.01, 9.04, 7.34], [-0.0, 3.01, 8.02], [-5.23, 6.02, 9.32], [-0.0, -0.0, 10.4], [-7.84, -1.51, 11.53], [-5.22, -3.02, 12.57], [0.0, 0.0, 13.63], [-0.08, 3.04, 14.79], [-5.32, -2.92, 15.74], [-0.0, 0.0, 16.99], [-0.52, 3.12, 18.3], [-5.54, -2.59, 18.67], [-2.62, 4.52, 7.34], [-2.62, 7.54, 8.02], [-0.01, 6.02, 9.32], [-2.62, 4.52, 10.4], [-2.61, 7.54, 11.53], [-0.0, 6.03, 12.57], [-2.61, 4.53, 13.63], [-2.59, 7.47, 14.79], [-7.71, 1.55, 15.74], [-2.61, 4.53, 16.58], [-2.44, 7.04, 18.3], [-7.32, 1.58, 18.67], [-6.44, 4.2, 31.06], [-7.44, 3.15, 29.02], [-0.02, 0.02, 26.98], [-6.45, 4.19, 24.94], [-7.46, 3.17, 22.88], [-0.01, 0.01, 20.65], [-4.03, 4.89, 31.06], [-5.03, 3.85, 29.02], [-5.44, 5.24, 26.98], [-4.04, 4.89, 24.95], [-5.03, 3.82, 22.9], [-5.43, 5.14, 20.89], [-4.63, 2.46, 31.06], [-5.64, 1.41, 29.02], [-6.05, 2.8, 26.98], [-4.63, 2.45, 24.95], [-5.65, 1.4, 22.91], [-6.08, 2.76, 20.85], [-1.62, 5.59, 31.06], [-2.62, 4.55, 29.02], [-3.03, 5.94, 26.98], [-1.62, 5.59, 24.95], [-2.63, 4.54, 22.91], [-3.08, 5.9, 20.83], [-2.22, 3.15, 31.06], [-3.22, 2.11, 29.02], [-3.64, 3.5, 26.98], [-2.22, 3.15, 24.95], [-3.22, 2.09, 22.91], [-3.57, 3.47, 20.84], [-2.82, 0.72, 31.06], [-3.83, -0.33, 29.02], [-4.24, 1.06, 26.98], [-2.82, 0.71, 24.94], [-3.83, -0.32, 22.91], [-4.27, 1.1, 20.85], [-7.04, 1.76, 31.06], [-0.21, 5.24, 29.02], [-0.62, 6.63, 26.98], [-7.05, 1.77, 24.94], [-0.21, 5.26, 22.91], [-0.71, 6.67, 20.88], [-7.65, -0.67, 31.06], [-0.81, 2.81, 29.02], [-1.22, 4.2, 26.98], [-7.65, -0.67, 24.95], [-0.8, 2.83, 22.9], [-1.23, 4.25, 20.83], [-0.41, 1.41, 31.06], [-1.42, 0.37, 29.02], [-1.83, 1.76, 26.98], [-0.42, 1.41, 24.94], [-1.4, 0.37, 22.88], [-1.74, 1.82, 20.88], [-1.01, 8.03, 31.06], [-2.02, 6.98, 29.02], [-2.43, -0.68, 26.98], [-1.02, 8.03, 24.94], [-2.05, 6.98, 22.9], [-2.43, -0.63, 20.85], [-5.23, 0.02, 31.06], [-6.24, -1.02, 29.02], [-6.65, 0.37, 26.98], [-5.24, 0.02, 24.95], [-6.23, -1.03, 22.91], [-6.65, 0.31, 20.86], [-5.84, -2.42, 31.06], [-6.84, -3.46, 29.02], [-7.25, -2.07, 26.98], [-5.85, -2.42, 24.94], [-6.86, -3.49, 22.88], [-7.2, -2.09, 20.85], [-3.43, -1.72, 31.06], [-4.43, 6.29, 29.02], [-4.84, -1.37, 26.98], [-3.44, -1.72, 24.94], [-4.45, 6.28, 22.91], [-4.79, -1.35, 20.86]], "relaxed_positions_A": [[-5.23, -0.01, 7.34], [-5.23, 3.01, 8.02], [-2.62, 1.5, 9.32], [-5.23, -0.0, 10.4], [-5.22, 3.01, 11.53], [-2.61, 1.51, 12.57], [-5.22, 0.0, 13.63], [-5.2, 3.1, 14.79], [-2.66, 1.43, 15.71], [-5.21, -0.01, 16.91], [-5.03, 3.41, 18.23], [-2.89, 1.14, 18.65], [-0.01, 9.04, 7.34], [-0.0, 3.01, 8.02], [-5.23, 6.02, 9.32], [-0.0, -0.0, 10.4], [-7.84, -1.51, 11.53], [-5.22, -3.02, 12.57], [0.0, 0.0, 13.63], [-0.07, 3.0, 14.78], [-5.25, -2.92, 15.71], [0.02, 0.01, 16.81], [-0.39, 2.97, 18.22], [-5.37, -2.57, 18.65], [-2.62, 4.52, 7.34], [-2.62, 7.54, 8.02], [-0.01, 6.02, 9.32], [-2.62, 4.52, 10.4], [-2.61, 7.54, 11.53], [0.0, 6.03, 12.57], [-2.61, 4.53, 13.63], [-2.55, 7.49, 14.8], [-7.73, 1.5, 15.71], [-2.6, 4.52, 16.63], [-2.34, 7.2, 18.22], [-7.37, 1.47, 18.65], [-6.47, 4.18, 31.08], [-7.47, 3.13, 29.04], [-0.05, -0.0, 27.0], [-6.46, 4.18, 24.94], [-7.46, 3.16, 22.88], [-0.01, 0.03, 20.7], [-4.06, 4.87, 31.08], [-5.06, 3.83, 29.04], [-5.47, 5.22, 27.0], [-4.05, 4.87, 24.94], [-5.03, 3.82, 22.89], [-5.43, 5.16, 20.86], [-4.66, 2.44, 31.08], [-5.67, 1.39, 29.04], [-6.08, 2.78, 27.0], [-4.65, 2.44, 24.95], [-5.65, 1.4, 22.9], [-6.09, 2.78, 20.83], [-1.65, 5.57, 31.08], [-2.65, 4.52, 29.04], [-3.06, 5.91, 27.0], [-1.64, 5.58, 24.94], [-2.62, 4.54, 22.87], [-3.06, 5.94, 20.78], [-2.25, 3.13, 31.08], [-3.25, 2.09, 29.04], [-3.66, 3.48, 27.0], [-2.24, 3.14, 24.94], [-3.22, 2.1, 22.89], [-3.6, 3.5, 20.79], [-2.85, 0.69, 31.08], [-3.86, -0.35, 29.04], [-4.27, 1.04, 27.0], [-2.84, 0.7, 24.94], [-3.83, -0.32, 22.91], [-4.28, 1.11, 20.85], [-7.07, 1.74, 31.08], [-0.24, 5.22, 29.04], [-0.65, 6.61, 27.0], [-7.07, 1.75, 24.94], [-0.22, 5.24, 22.89], [-0.7, 6.68, 20.85], [-7.68, -0.7, 31.08], [-0.84, 2.78, 29.04], [-1.25, 4.17, 27.0], [-7.67, -0.69, 24.95], [-0.8, 2.82, 22.88], [-1.21, 4.24, 20.77], [-0.44, 1.39, 31.08], [-1.45, 0.35, 29.04], [-1.86, 1.74, 27.0], [-0.43, 1.4, 24.94], [-1.4, 0.37, 22.87], [-1.75, 1.83, 20.85], [-1.04, 8.0, 31.08], [-2.05, 6.96, 29.04], [-2.46, -0.7, 27.0], [-1.04, 8.01, 24.94], [-2.05, 6.98, 22.88], [-2.44, -0.6, 20.83], [-5.26, -0.0, 31.08], [-6.27, -1.05, 29.04], [-6.68, 0.35, 27.0], [-5.26, 0.01, 24.97], [-6.23, -1.04, 22.91], [-6.64, 0.33, 20.87], [-5.87, -2.44, 31.08], [-6.87, -3.48, 29.04], [-7.28, -2.09, 27.0], [-5.86, -2.44, 24.94], [-6.85, -3.49, 22.88], [-7.19, -2.08, 20.84], [-3.46, -1.74, 31.08], [-4.46, 6.26, 29.04], [-4.87, -1.4, 27.0], [-3.45, -1.74, 24.95], [-4.44, 6.27, 22.89], [-4.79, -1.33, 20.86]], "largest_force_eV_per_A": 0.017}, "notes_on_the_results": {"known_limit": "Where our DFT code holds a lanthanide's 4f shell in the core, it uses pslibrary's PAW files with an added f projector. That projector was set by agreement with VASP, so a repeat in VASP isn't wholly independent. "}, "run_times": ["structure search with the learned potential PET-MAD and D3 (114 atoms): 188 s on 16 vCPUs (AMD EPYC).", "r²SCAN+rVV10 relaxation of a slab in our DFT code, 5 runs (36 to 114 atoms): 30 to 435 s each on 16 vCPUs (AMD EPYC, Intel Xeon).", "r²SCAN+rVV10 single point of a slab in our DFT code, 5 runs (36 to 114 atoms): 35 to 559 s each on 16 vCPUs (AMD EPYC)."]}